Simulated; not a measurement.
{"formula": "MnSn4Se5", "space_group": "I4", "property": "relaxed structure and formation energy", "method": {"name": "r²SCAN+rVV10", "program": "dft", "known_error": "On compounds with a large volume per atom in our tests, it missed measured formation enthalpies by 0.06 eV per atom and volumes by 1.7% on average. Its competing phases and elements may have used one too. Put on one zero, their energies agreed within 0.13 meV per atom in nine of ten, but about one magnetic run in fifty ended in another state."}, "notes": ["A learned potential took the relaxation's first steps, and DFT finished it. No distortion of lower symmetry was looked for, except any that an order of spins or orbitals brings, so the crystal may be unstable against one.", "The values with spin–orbit coupling rest on a further run, with no atom moved and the spins started along c. All the others leave it out.", "The hull is built from a list of measured and predicted phases of these elements, in the same method. Most of those were relaxed by a learned potential and then loosely by DFT, which in a few left the potential's cell as it was.", "In our tests the cohesive energies of 22 transition metals missed by 0.4 eV per atom on average, and a compound carries its elements' errors in proportion.", "A label such as Se1 counts that element's sites, in the structure's order.", "The formation energy is relative to antiferromagnetic δ-Mn (lower in r²SCAN+rVV10 than its usual form), grey Sn and trigonal Se.", "Our list of phases has no other structure of this formula, so none was compared.", "A non-collinear magnetic order, of which none was calculated, may be lower.", "Its gap is called direct or indirect in the zone of the magnetic cell, which is twice as large as the crystal's primitive cell and folds its bands.", "Without a U, the gap in r²SCAN+rVV10 of a compound with moments on an open d shell can be several times too narrow.", "r²SCAN+rVV10 can choose the wrong magnetic order, or give one to a crystal that really has none."], "values": {"formation_energy_eV_per_atom": -0.505, "energy_above_hull_meV_per_atom": 63, "cohesive_energy_eV_per_atom": 3.59, "band_gap_eV": 0.48, "gap_is_direct": false, "least_direct_gap_eV": 0.58, "density_g_per_cm3": 5.93, "volume_Å3_per_atom": 25.91, "magnetic_order": "antiferromagnetic", "kind_of_order_is_decided_in_this_method": true, "net_moment_μB_per_formula_unit": 0.0, "formation_energy_with_spin_orbit_eV_per_atom": -0.496, "band_gap_with_spin_orbit_eV": 0.43, "dimensions_of_bonding": 3, "is_polar": true, "nearest_neighbours_Å": {"Mn–Se": 2.68, "Sn–Se": 2.85}, "neighbours": {"Mn": "6 Se (1 at 2.68, 4 at 2.72 and 1 at 3.30 Å) [MnSe₆ octahedron, uneven bonds, angles 85 to 95°]", "Sn": "6 Se at 2.85 to 3.23 Å [SnSe₆ octahedron, uneven bonds, angles 81 to 97°]", "Se1": "2 Mn at 2.68 and 3.30 Å and 4 Sn at 2.93 Å", "Se2": "1 Mn at 2.72 Å and 5 Sn at 2.85 to 3.23 Å"}, "lowest_mixture_of_other_formulas": [{"formula": "SnSe", "space_group": "Pnma", "share_of_atoms": 0.8, "formation_energy_eV_per_atom": -0.478, "structure_is_from": "the Materials Project"}, {"formula": "MnSe", "space_group": "P6_3/mmc", "share_of_atoms": 0.2, "formation_energy_eV_per_atom": -0.93, "structure_is_from": "the Materials Project"}], "energy_above_that_mixture_meV_per_atom": 63}, "structure": {"cell": {"a": 9.305, "c": 5.984}, "sites": [["Mn", "2a", 0, 0, 0], ["Sn", "8c", 0.1046, 0.2964, 0.5207], ["Se", "2a", 0, 0, 0.5521], ["Se", "8c", 0.098, 0.2738, 0.0426]], "relaxed_in": "r²SCAN+rVV10", "before_relaxation": {"source": "a calculated one from the Alexandria database", "space_group": "I4", "cell": {"a": 9.371, "c": 6.054}, "sites": [["Mn", "2a", 0, 0, 0], ["Sn", "8c", 0.1031, 0.2972, 0.5328], ["Se", "2a", 0, 0, 0.5669], ["Se", "8c", 0.0959, 0.2731, 0.05]]}}, "notes_on_the_results": {"notes": ["Through its 6 Se, Mn shares edges with 12 Sn, and corners with 2 Mn (Mn–Se–Mn 180°) and 4 Sn. Through its 6 Se, Sn shares edges with 3 Mn and 9 Sn, and corners with 1 Mn and 5 Sn (Sn–Se–Sn 170 to 173°).", "The relaxed crystal is itself among the listed phases, one from Alexandria."]}, "run_times": {"relaxation_and_ground_state": ["The learned potential PET-OMat, first guess at the structure, which DFT may not use (10 atoms): 14 s on 4 vCPUs (Intel Xeon).", "r²SCAN+rVV10 single point, 2 runs (10 atoms, spin-polarised): 18 s (32 k-points) and 19 s (96 k-points, light settings) on 4 vCPUs (AMD EPYC).", "r²SCAN+rVV10 single point, 7 runs (spin-polarised): from 12 s (20 atoms, 48 k-points, light settings) to 52 s (20 atoms, 96 k-points) on 16 vCPUs (AMD EPYC), summing to 2.6 min.", "r²SCAN+rVV10 relaxation (10 atoms, 96 k-points, spin-polarised, 6 steps): 22 s on 16 vCPUs (AMD EPYC).", "r²SCAN+rVV10 single point with band energies, 5 runs (20 atoms, spin-polarised): from 32 s (36 k-points, bands at 13 k-points) to 2.6 min (96 k-points, bands at 153 k-points) on 16 vCPUs (AMD EPYC), summing to 7.9 min.", "r²SCAN+rVV10+SOC single point with band energies (20 atoms, 36 k-points, bands at 13 k-points): 7.9 min on 16 vCPUs (AMD EPYC).", "Together these used 5.1 vCPU-hours."]}}